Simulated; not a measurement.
{"formula": "CsIrF6", "space_group": "P-1", "property": "effective masses", "method": {"name": "r²SCAN without spin–orbit coupling or phonons, as the bare bands' conductivity masses, averaged over each edge's carriers at 300 K", "program": "The DFT code and BoltzTraP2 26.3.1"}, "notes": ["A carrier's mass is the harmonic mean over directions.", "The distance to the next band is the least at one k-point, among the states within 0.1 eV of the edge.", "Spin–orbit coupling on its heavy atoms can change the masses markedly.", "The moments are held in their order, which a real crystal may have lost at 300 K. Another order, even of nearly the same energy, can halve or double a heavy mass.", "Values are capped at 50 mₑ. A heavier mass is only rough, and the interpolation's noise can make it far too light.", "The magnetic cell is 4 times as large as the crystal's primitive cell. That folds the bands, so the next band can be the same one, brought from another wavevector.", "The remaining notes are on the crystal's structure and ground state.", "The magnetic orders were compared without spin–orbit coupling, which is strong on Ir, and can change which is lowest.", "r²SCAN can choose the wrong magnetic order, or give one to a crystal that really has none."], "caution": "Some of these results are doubtful; see the notes after them.", "structure": {"cell": {"a": 5.206, "b": 5.231, "c": 5.32, "alpha": 97.32, "beta": 96.11, "gamma": 96.87}, "sites": [["Cs", "1a", 0, 0, 0], ["Ir", "1h", 0.5, 0.5, 0.5], ["F", "2i", 0.1972, 0.586, 0.3212], ["F", "2i", 0.3135, 0.1948, 0.5768], ["F", "2i", 0.4261, 0.6902, 0.8082]], "relaxed_in": "r²SCAN", "starting_structure": "a calculated one from the Alexandria database"}, "values": {"electron_mass_mₑ": "over 50", "electron_masses_by_direction_mₑ": {"at 19° from the normal to the bc plane": "over 50", "at 16° from [1−11]": "over 50", "at 7° from [011]": "over 50"}, "electron_density_of_states_mass_mₑ": 38, "effective_density_of_conduction_states_at_300_K_per_cm3": 5.8e+21, "distance_to_the_next_conduction_band_of_its_spin_eV": 0.0, "hole_mass_mₑ": "over 50", "hole_masses_by_direction_mₑ": {"at 19° from [011]": "over 50", "at 22° from [10−1]": "over 50", "at 12° from [1−11]": "over 50"}, "hole_density_of_states_mass_mₑ": 22, "effective_density_of_valence_states_at_300_K_per_cm3": 2.7e+21, "distance_to_the_next_valence_band_of_its_spin_eV": 0.0}, "ground_state": {"method": "r²SCAN", "program": "dft", "energy_above_hull_meV_per_atom": 0, "magnetic_order": "antiferromagnetic", "kind_of_order_is_decided_in_this_method": false}, "notes_on_the_results": {"notes": ["Electrons: 170 mₑ at 19° from the normal to the bc plane, 240 at 16° from [1−11] and 400 at 7° from [011], with a harmonic mean of 240. Their density-of-states mass, with all bands and valleys, is 37.5 mₑ. At the edge's own wavevector, the next band of its spin lies 0.03 eV higher. Among the states within 0.1 eV of the edge, that vertical distance falls to zero.", "Holes: 92 mₑ at 19° from [011], 250 at 22° from [10−1] and 490 at 12° from [1−11], with a harmonic mean of 180. Their density-of-states mass, with all bands and valleys, is 22.5 mₑ. At the edge's own wavevector, the next band of its spin lies 0.04 eV lower. Among the states within 0.1 eV of the edge, that vertical distance falls to zero.", "The gap of these bands, 0.49 eV, is well under HSE06's, 2.00, so their edges may be other states than the real ones, or have other shapes.", "The interpolation failed our checks on a uniform k-mesh of 120 points, so these masses are from one of 280, with any finer points near the band edges.", "The remaining notes are on the crystal's structure and ground state.", "The crystal's relaxation began in space group R-3m with 8 atoms in the primitive cell, and didn't keep that symmetry.", "The magnetic order is undecided, since the lowest states are too close to rank with confidence.", "The gap depends on the order: in r²SCAN and on the same k-points, another state, with a net moment of 2.0 μB per formula unit, has a gap that is 0.10 eV narrower.", "Without a U, the gap in r²SCAN of a compound with moments on an open d shell can be several times too narrow.", "By the formula's charges, its Ir has four 5d electrons, and in an octahedron spin–orbit coupling usually leaves such an ion with no moment (J = 0). So the real crystal may well have no moments on Ir, and no order of them. In our tests K₂OsBr₆ and Ba₂YIrO₆ kept their moments even with the coupling, though both are really non-magnetic (Warzanowski et al., doi:10.1103/PhysRevB.108.125120, 2023; and Hammerath et al., arXiv:1707.06027, 2017)."], "on_the_method": {"known_error": "We have no test on magnets or on bands as narrow as its electrons' and holes', whose masses depend strongly on the functional, and whose real carriers often hop as small polarons."}}, "run_times": {"this_property": ["r²SCAN single point with band energies, 10 runs (32 atoms, 72 k-points, spin-polarised): from 50 s (bands at 36 k-points) to 4.0 min (bands at 320 k-points) on 16 vCPUs, summing to 20 min.", "BoltzTraP2, band interpolation and Boltzmann transport, 2 runs (32 atoms, 14 bands): 3 s (61 irreducible k-points) and 5 s (141 irreducible k-points) on 4 vCPUs (AMD EPYC).", "Together these used 5.3 vCPU-hours."]}}